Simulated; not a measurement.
{"formula": "CaMgSi2O6", "space_group": "C2/c", "property": "relaxed structure and ground state", "method": {"name": "optB88-vdW", "program": "VASP 6.6.1", "in_general": "The crystal is relaxed with density functional theory in VASP, a plane-wave PAW code, using optB88-vdW, a nonlocal van der Waals functional, with spin. DFT starts from a learned potential's guess (PET-MAD or PET-OMat) where that lies near the starting structure, and from the starting structure too where the guess goes far. A few collinear magnetic orders are tried wherever a moment survives, and the relaxation keeps the starting symmetry unless such an order lowers it. All this is at 0 K, for perfectly ordered crystals, without zero-point energy, spin–orbit coupling or a Hubbard U. VASP gives the energies, forces and stresses, and our own optimiser moves the atoms and the cell, with the stress corrected for the finite cutoff."}, "values": {"volume_Å3_per_atom": 11.12, "density_g_per_cm3": 3.23, "formation_energy_eV_per_atom": -3.178, "band_gap_eV": 5.2, "least_direct_gap_eV": 5.2, "magnetic_order": "none"}, "structure": {"cell": {"a": 9.805, "b": 8.923, "c": 5.282, "beta": 105.74}, "sites": [["Ca", "4e", 0, 0.198, 0.25], ["Mg", "4e", 0, 0.5913, 0.25], ["Si", "8f", 0.2136, 0.0943, 0.7698], ["O", "8f", 0.1153, 0.4115, 0.1421], ["O", "8f", 0.1378, 0.2514, 0.6762], ["O", "8f", 0.1484, 0.02, 0.0062]], "relaxed_in": "optB88-vdW", "starting_structure": "a measured one from the Crystallography Open Database", "before_relaxation": {"space_group": "C2/c", "cell": {"a": 9.74, "b": 8.917, "c": 5.25, "beta": 105.87}, "sites": [["Ca", "4e", 0, 0.1985, 0.25], ["Mg", "4e", 0, 0.5919, 0.25], ["Si", "8f", 0.2138, 0.0932, 0.7706], ["O", "8f", 0.1155, 0.4131, 0.1419], ["O", "8f", 0.1391, 0.2502, 0.6822], ["O", "8f", 0.1493, 0.0174, 0.0046]]}}, "measured": ["Measured at an unlisted temperature: a = 9.740 Å, b = 8.917 Å, c = 5.250 Å and β = 105.87° (Thompson and Downs, American Mineralogist, 2007; COD 1000007). The relaxed volume is 1.4% larger. In the measured cell, the relaxed fractional coordinates put every atom within 0.04 Å of its measured place."], "notes_on_the_results": {"notes": ["Relaxed CaMgSi₂O₆: space group C2/c, 20 atoms in the primitive cell, 11.12 Å³ per atom, 3.23 g/cm³", "Neighbours: Ca has 8 O at 2.34 to 2.70 Å. Mg has 6 O (2 at 2.06, 2 at 2.07 and 2 at 2.13 Å) [MgO₆ octahedron, angles 82 to 94°]. Si has 4 O at 1.60 to 1.70 Å [SiO₄ tetrahedron, angles 103 to 118°]. O1 has 1 Si at 1.62 Å, 2 Mg at 2.07 and 2.13 Å and 1 Ca at 2.36 Å. O2 has 1 Si at 1.60 Å, 1 Mg at 2.06 Å and 1 Ca at 2.34 Å. O3 has 2 Si at 1.69 and 1.70 Å (135° apart) and 2 Ca at 2.58 and 2.70 Å. The shortest Mg–Mg distance is 3.10 Å, Ca–Si 3.11 Å, Si–Si 3.13 Å, Mg–Si 3.23 Å and Ca–Mg 3.24 Å.", "Formation energy: −3.178 eV per atom, from fcc Ca (space group Fm-3m), hcp Mg (space group P6_3/mmc), Si (space group Fd-3m) and O₂ molecules.", "Magnetism: no moments survive from a start with parallel spins.", "Band gap (optB88-vdW): 5.20 eV, direct, at Γ."]}, "run_times": {"this_calculation": ["VASP, optB88-vdW single point, 2 runs (20 atoms): 58 s (24 k-points, spin-polarised, light settings) and 93 s (90 k-points) on 32 vCPUs.", "The learned potential PET-OMat, finite-difference Hessian to precondition DFT's relaxation (20 atoms): 14 s on 4 vCPUs (AMD EPYC).", "VASP, optB88-vdW relaxation (20 atoms, 24 k-points, 3 steps): 1.8 min on 32 vCPUs (AMD EPYC).", "VASP, optB88-vdW single point with band energies (20 atoms, 45 k-points, bands at 120 k-points): 2.4 min on 32 vCPUs (Intel Xeon).", "Together these used 3.6 vCPU-hours."]}}